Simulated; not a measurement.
{"formula": "MnAu2", "space_group": "I4/mmm", "property": "relaxed structure and formation energy", "method": {"name": "r²SCAN", "program": "our DFT code", "known_error": "On magnetic metals in our tests, it missed measured formation enthalpies by 0.08 eV per atom and volumes by 2% on average."}, "notes": ["A learned potential took the relaxation's first steps, and DFT finished it. No distortion of lower symmetry was looked for, except any that an order of spins or orbitals brings, so the crystal may be unstable against one.", "The values with spin–orbit coupling rest on a further run, with no atom moved and the spins started along c. All the others leave it out. In our tests on six compounds, our DFT code and VASP differed by 0.01 eV per atom on average in the coupling's effect on the formation energy.", "The hull is built from a list of measured and predicted phases of these elements, in the same method. Most of those were relaxed by a learned potential and then loosely by DFT, which in a few left the potential's cell as it was.", "In our tests the cohesive energies of 22 transition metals missed by 0.4 eV per atom on average, and a compound carries its elements' errors in proportion.", "The states at the Fermi level are averaged over about 0.1 eV.", "The formation energy is relative to antiferromagnetic δ-Mn (lower in r²SCAN than its usual form) and fcc Au.", "r²SCAN can give a metal moments that are too large, or that the real one lacks, and can choose the wrong order.", "r²SCAN's large moments on Mn made several metals' volumes over 5% too large in our tests."], "caution": "Some of these results are doubtful; see the notes after them.", "structure": {"cell": {"a": 3.387, "c": 8.754}, "sites": [["Mn", "2a", 0, 0, 0], ["Au", "4e", 0, 0, 0.3396]], "relaxed_in": "r²SCAN", "before_relaxation": {"source": "a calculated one from the Materials Project", "space_group": "I4/mmm", "cell": {"a": 3.388, "c": 8.755}, "sites": [["Mn", "2a", 0, 0, 0], ["Au", "4e", 0, 0, 0.3397]]}}, "values": {"formation_energy_eV_per_atom": -0.3, "energy_above_hull_meV_per_atom": 0, "cohesive_energy_eV_per_atom": 3.66, "band_gap_eV": 0.0, "states_at_fermi_level_per_eV_per_atom": 0.32, "unenhanced_sommerfeld_coefficient_mJ_per_K2_per_mol_of_atoms": 0.75, "density_g_per_cm3": 14.84, "volume_Å3_per_atom": 16.74, "magnetic_order": "ferromagnetic", "kind_of_order_is_decided_in_this_method": false, "net_moment_μB_per_formula_unit": 4.2, "formation_energy_with_spin_orbit_eV_per_atom": -0.313, "band_gap_with_spin_orbit_eV": 0.0, "states_at_fermi_level_with_spin_orbit_per_eV_per_atom": 0.32, "dimensions_of_bonding": 3, "is_polar": false, "nearest_neighbours_Å": {"Mn–Au": 2.78}, "neighbours": {"Mn": "10 Au (8 at 2.78 and 2 at 2.97 Å)", "Au": "5 Mn (4 at 2.78 and 1 at 2.97 Å) and 5 Au (1 at 2.81 and 4 at 2.86 Å)"}, "shortest_distances_of_other_pairs_Å": {"Mn–Mn": 3.39}, "lowest_mixture_of_other_formulas": [{"formula": "Mn3Au5", "space_group": "P4/mmm", "share_of_atoms": 0.533, "formation_energy_eV_per_atom": -0.314, "structure_is_from": "Alexandria"}, {"formula": "Mn2Au5", "space_group": "C2/m", "share_of_atoms": 0.467, "formation_energy_eV_per_atom": -0.256, "structure_is_from": "the Materials Project"}], "energy_above_that_mixture_meV_per_atom": -13}, "measured": ["The measured magnetic order is antiferromagnetic, helical, at 80 K, by neutron diffraction, on a polycrystal (Liu et al., arXiv:1711.03203, 2017).", "The measured ordered moment of its Mn atoms is 3.5 μB (quoted by Glasbrenner, arXiv:1508.07887, 2015).", "The measured Néel temperature is 363 K, by magnetic susceptibility, on a polycrystal (Liu et al., arXiv:1711.03203, 2017).", "The measured direction of the moments is in the basal plane (quoted by Liu et al., arXiv:1711.03203, 2017).", "The measured hyperfine field of its Au atoms is 159 T, at 4.2 K, by Mössbauer spectroscopy (Patterson et al., Physical Review B, 1970).", "A real order can be non-collinear, or repeat over a longer distance than any of the few arrangements that are calculated.", "An ordered moment that is measured by neutrons includes the orbital part, and in an antiferromagnet is lowered by zero-point fluctuations of the spins, while a calculated one is the spin within a sphere.", "Measured: density 15.33 g/cm³ (body-centred tetragonal, powder, Debye-Scherrer X-ray diffraction).", "Measured: saturation moment per atom 1.16 μB (tetragonal, in a saturating field, field-induced ferromagnetic state, extrapolated to infinite field and 0 K, magnetization).", "Measured: saturation moment per atom 1.16 μB (in a saturating field, field-induced ferromagnetic state, above 20 kOe)."], "notes_on_the_results": {"notes": ["Another structure of this formula, one built by analogy with a form of VAu₂, in space group Cmcm, is level with the crystal, and has nearly the same volume.", "The relaxed crystal is itself among the listed phases, one from the Materials Project, and the Materials Project or the COD lists a sample in its space group.", "The magnetic order is undecided, since the lowest states are too close to rank with confidence."]}, "run_times": {"relaxation_and_ground_state": ["Our DFT code, r²SCAN single point, 7 runs (spin-polarised): from 7 s (3 atoms, 200 k-points) to 66 s (6 atoms, 800 k-points) on 4 vCPUs (AMD EPYC), summing to 3.1 min.", "Our DFT code, r²SCAN single point, 3 runs (spin-polarised): from 14 s (6 atoms, 512 k-points, light settings) to 22 s (12 atoms, 256 k-points, light settings) on 16 vCPUs (AMD EPYC), summing to 56 s.", "Our DFT code, r²SCAN relaxation (3 atoms, 864 k-points, spin-polarised, 5 steps): 43 s on 4 vCPUs (Intel Xeon).", "Our DFT code, r²SCAN relaxation, 4 runs (spin-polarised): from 42 s (6 atoms, 384 k-points, 5 steps) to 1.9 min (3 atoms, 4,000 k-points, 8 steps) on 16 vCPUs, summing to 5.2 min.", "Our DFT code, r²SCAN single point with band energies (3 atoms, 4,608 k-points, bands at 348 k-points, spin-polarised): 11 s on 16 vCPUs (AMD EPYC).", "Our DFT code, r²SCAN single point with density of states (3 atoms, 3,087 k-points, spin-polarised): 67 s on 4 vCPUs (AMD EPYC).", "Our DFT code, r²SCAN+SOC single point with density of states (3 atoms, 3,087 k-points): 81 s on 16 vCPUs (AMD EPYC).", "Together these used 2.4 vCPU-hours."]}}